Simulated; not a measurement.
{"formula": "Ca2Pt3In", "space_group": "R-3m", "property": "relaxed structure and formation energy", "method": {"name": "r²SCAN", "program": "our DFT code", "known_error": "On alloys and other crystals with few anions or none in our tests, it missed measured formation enthalpies by 0.05 eV per atom and volumes by 1.5% on average. Its competing phases and elements may have used any of our builds. Put on one zero, their energies agreed within 0.13 meV per atom in nine of ten, but about one magnetic run in fifty ended in another state."}, "notes": ["A learned potential took the relaxation's first steps, and DFT finished it. No distortion of lower symmetry was looked for, except any that an order of spins or orbitals brings, so the crystal may be unstable against one.", "The values with spin–orbit coupling rest on a further run, with no atom moved. All the others leave it out. In our tests on six compounds, our DFT code and VASP differed by 0.01 eV per atom on average in the coupling's effect on the formation energy.", "The hull is built from a list of measured and predicted phases of these elements, in the same method. Most of those were relaxed by a learned potential and then loosely by DFT, which in a few left the potential's cell as it was.", "In our tests the cohesive energies of 22 transition metals missed by 0.4 eV per atom on average, and a compound carries its elements' errors in proportion.", "The states at the Fermi level are averaged over about 0.1 eV.", "The formation energy is relative to fcc Ca, fcc Pt and tetragonal In.", "Our list of phases has no other structure of this formula, so none was compared."], "structure": {"cell": {"a": 5.645, "c": 12.995}, "sites": [["Ca", "6c", 0, 0, 0.3768], ["Pt", "9d", 0.5, 0, 0.5], ["In", "3a", 0, 0, 0]], "relaxed_in": "r²SCAN", "before_relaxation": {"source": "a calculated one from the Alexandria database", "space_group": "R-3m", "cell": {"a": 5.682, "c": 13.128}, "sites": [["Ca", "6c", 0, 0, 0.377], ["Pt", "9d", 0.5, 0, 0.5], ["In", "3a", 0, 0, 0]]}}, "values": {"formation_energy_eV_per_atom": -0.951, "energy_above_hull_meV_per_atom": 33, "cohesive_energy_eV_per_atom": 4.89, "band_gap_eV": 0.0, "states_at_fermi_level_per_eV_per_atom": 0.41, "unenhanced_sommerfeld_coefficient_mJ_per_K2_per_mol_of_atoms": 0.97, "density_g_per_cm3": 10.84, "volume_Å3_per_atom": 19.92, "magnetic_order": "none", "formation_energy_with_spin_orbit_eV_per_atom": -0.923, "band_gap_with_spin_orbit_eV": 0.0, "states_at_fermi_level_with_spin_orbit_per_eV_per_atom": 0.47, "dimensions_of_bonding": 3, "is_polar": false, "nearest_neighbours_Å": {"Pt–In": 2.71, "Ca–Pt": 3.18}, "neighbours": {"Ca": "9 Pt (3 at 3.18 and 6 at 3.24 Å), 4 Ca (1 at 3.20 and 3 at 3.45 Å) and 3 In at 3.31 Å", "Pt": "2 In at 2.71 Å, 4 Pt at 2.82 Å and 6 Ca (2 at 3.18 and 4 at 3.24 Å) [icosahedron]", "In": "6 Pt at 2.71 Å and 6 Ca at 3.31 Å [icosahedron]"}, "lowest_mixture_of_other_formulas": [{"formula": "CaPt2", "space_group": "Fd-3m", "share_of_atoms": 0.5, "formation_energy_eV_per_atom": -1.024, "structure_is_from": "the Materials Project"}, {"formula": "CaPtIn", "space_group": "Pnma", "share_of_atoms": 0.5, "formation_energy_eV_per_atom": -0.944, "structure_is_from": "the Materials Project"}], "energy_above_that_mixture_meV_per_atom": 33}, "notes_on_the_results": {"notes": ["No lower state came from starting with parallel spins."]}, "run_times": {"relaxation_and_ground_state": ["The learned potential PET-MAD, first guess at the structure, which DFT may not use (6 atoms): 10 s on 4 vCPUs (AMD EPYC).", "Our DFT code, r²SCAN single point, 5 runs (6 atoms): from 7 s (7×7×7 k-mesh, light settings) to 13 s (9×9×9 k-mesh) on 4 vCPUs (AMD EPYC), summing to 54 s.", "Our DFT code, r²SCAN relaxation (6 atoms, 7×7×7 k-mesh, 5 steps): 18 s on 4 vCPUs (AMD EPYC).", "Our DFT code, r²SCAN relaxation (6 atoms, 9×9×9 k-mesh, 4 steps): 11 s on 16 vCPUs (AMD EPYC).", "Our DFT code, r²SCAN single point with band energies (6 atoms, 432 k-points, bands at 189 k-points): 20 s on 4 vCPUs (AMD EPYC).", "Our DFT code, r²SCAN single point with density of states (6 atoms, 175 k-points, 1,400-point k-mesh for the density of states): 20 s on 4 vCPUs (AMD EPYC).", "Our DFT code, r²SCAN+SOC single point with density of states (6 atoms, 175 k-points, 1,400-point k-mesh for the density of states): 16 s on 16 vCPUs (AMD EPYC).", "Together these used 15 vCPU-minutes."]}}